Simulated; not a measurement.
{"series": "added S, on bare Nb(110)", "what_changes": "the coverage", "about": "These values are gathered from the members' own records, and the series may have further members that aren't given here. A pair of members is compared in the methods that have both. The methods disagree on it if two put it in opposite orders, each by more than any stated margin, and it's otherwise too close to tell if one is within that margin. Signs are counted likewise. A percentage is null where the mean size is within the margin. Agreement between methods doesn't show that they're right.", "quantities": [{"quantity": "the mean energy of 1/2 S₂(g) → S(surface), in eV", "methods_and_checks": ["r²SCAN+rVV10, on the lowest structures that a search on learned potentials and DFT's relaxations found. A mean or a change counts from the starting surface. RPBE and rev-vdW-DF2 are single points on the r²SCAN+rVV10 structures and lattice, and of those only rev-vdW-DF2 has dispersion. The cell keeps the untreated lattice, so a modified layer can be strained. Energies have no zero-point, thermal or spin–orbit terms, and none is a barrier. Against measurements, r²SCAN+rVV10 overbound atoms on metals by a mean 12% of their bonds (28% for halogens), where RPBE erred by 5%, and its shifts of levels were off by 38%. Both missed our marks."], "members": [{"member": "1.1 per nm², or 1/12 for each (1×1) cell of the unreconstructed face", "note": "The added atoms lie on the surface, and break none of its back bonds.", "r²SCAN+rVV10": -4.43, "RPBE": -3.71, "rev-vdW-DF2": -4.15}, {"member": "3.3 per nm², or 1/4 for each (1×1) cell of the unreconstructed face", "note": "The added atoms lie on the surface, and break none of its back bonds.", "r²SCAN+rVV10": -4.44, "RPBE": -3.7, "rev-vdW-DF2": -4.15}, {"member": "4.3 per nm², or 1/3 for each (1×1) cell of the unreconstructed face", "note": "The added atoms lie on the surface, and break none of its back bonds.", "r²SCAN+rVV10": -4.43, "RPBE": -3.68, "rev-vdW-DF2": -4.14}, {"member": "6.5 per nm², or 1/2 for each (1×1) cell of the unreconstructed face", "note": "The added atoms lie on the surface, and break none of its back bonds.", "r²SCAN+rVV10": -4.12, "RPBE": -3.37, "rev-vdW-DF2": -3.86}, {"member": "9.8 per nm², or 3/4 for each (1×1) cell of the unreconstructed face", "note": "Back bonds broken in the cell: 4. Added atoms that lie beneath a neighbour: 1. Atoms other than H, N, O, S and halogens that lie over 1.2 Å from the starting places that they best match: 1 Nb (up to 1.9 Å; 1 lifted by over 1.5 Å, and at most 1.7).", "r²SCAN+rVV10": -3.74, "RPBE": -2.99, "rev-vdW-DF2": -3.52}, {"member": "13.0 per nm², or 1 for each (1×1) cell of the unreconstructed face", "note": "Back bonds broken in the cell: 22. Added atoms that lie beneath a neighbour: 5. Atoms other than H, N, O, S and halogens that lie over 1.2 Å from the starting places that they best match: 20 Nb (up to 2.9 Å; 4 lifted by over 1.5 Å, and at most 2.1). With so many moved, another matching of the atoms could give far fewer broken and new bonds. New bonds among the surface's own atoms: 15 Nb–Nb.", "r²SCAN+rVV10": -3.55, "RPBE": -2.76, "rev-vdW-DF2": -3.28}, {"member": "19.6 per nm², or 3/2 for each (1×1) cell of the unreconstructed face", "note": "Back bonds broken in the cell: 27. Added atoms that lie beneath a neighbour: 9. Atoms other than H, N, O, S and halogens that lie over 1.2 Å from the starting places that they best match: 21 Nb (up to 3.5 Å; 12 lifted by over 1.5 Å, and at most 3.1). With so many moved, another matching of the atoms could give far fewer broken and new bonds. New bonds among the surface's own atoms: 13 Nb–Nb.", "r²SCAN+rVV10": -3.33, "RPBE": -2.54, "rev-vdW-DF2": -3.12}], "agreement": {"margin": 0.03, "all methods": {"on_each_member's_sign": {"agree": 7, "disagree": 0}, "on_each_pair's_order": {"agree": 18, "disagree": 0, "too_close_to_tell": 3}}, "RPBE against r²SCAN+rVV10": {"on_each_member's_sign": {"agree": 7, "disagree": 0}, "on_each_pair's_order": {"agree": 18, "disagree": 0, "too_close_to_tell": 3}, "mean_difference": 0.756, "mean_absolute_difference_as_percent_of_the_mean_size": 18.9, "mean_absolute_difference_in_changes_between_members_as_percent_of_their_mean_size": 5.4}, "rev-vdW-DF2 against r²SCAN+rVV10": {"on_each_member's_sign": {"agree": 7, "disagree": 0}, "on_each_pair's_order": {"agree": 18, "disagree": 0, "too_close_to_tell": 3}, "mean_difference": 0.26, "mean_absolute_difference_as_percent_of_the_mean_size": 6.5, "mean_absolute_difference_in_changes_between_members_as_percent_of_their_mean_size": 6.9}}}, {"quantity": "the change of the work function, in eV", "methods_and_checks": [{"for": ["1.1 per nm², or 1/12 for each (1×1) cell of the unreconstructed face", "3.3 per nm², or 1/4 for each (1×1) cell of the unreconstructed face", "4.3 per nm², or 1/3 for each (1×1) cell of the unreconstructed face", "6.5 per nm², or 1/2 for each (1×1) cell of the unreconstructed face"], "about": "r²SCAN+rVV10, on the lowest structures that a search on learned potentials and DFT's relaxations found. A mean or a change counts from the starting surface. RPBE and rev-vdW-DF2 are single points on the r²SCAN+rVV10 structures and lattice, and of those only rev-vdW-DF2 has dispersion. The cell keeps the untreated lattice, so a modified layer can be strained. Energies have no zero-point, thermal or spin–orbit terms, and none is a barrier. Against measurements, r²SCAN+rVV10 overbound atoms on metals by a mean 12% of their bonds (28% for halogens), where RPBE erred by 5%, and its shifts of levels were off by 38%. Both missed our marks."}, {"for": ["9.8 per nm², or 3/4 for each (1×1) cell of the unreconstructed face", "13.0 per nm², or 1 for each (1×1) cell of the unreconstructed face", "19.6 per nm², or 3/2 for each (1×1) cell of the unreconstructed face"], "about": "r²SCAN+rVV10, on the lowest structures that a search on learned potentials and DFT's relaxations found. A mean or a change counts from the starting surface. RPBE and rev-vdW-DF2 are single points on the r²SCAN+rVV10 structures and lattice, and of those only rev-vdW-DF2 has dispersion. The cell keeps the untreated lattice, so a modified layer can be strained. Energies have no zero-point, thermal or spin–orbit terms, and none is a barrier. Against measurements, r²SCAN+rVV10 overbound atoms on metals by a mean 12% of their bonds (28% for halogens), where RPBE erred by 5%, and its shifts of levels were off by 38%. Both missed our marks. A rebuilt layer's shift of levels depends on the structure that its search ended in, which all the methods share. In 76 such layers a second search moved it by a mean 22% (0.24 eV) in r²SCAN+rVV10, and by up to 2 eV, with a change of sign. It moved 78 plain overlayers' shifts by a mean 4%, and seven of those by 0.05 to 0.5 eV."}], "members": [{"member": "1.1 per nm², or 1/12 for each (1×1) cell of the unreconstructed face", "r²SCAN+rVV10": 0.09, "RPBE": 0.12, "rev-vdW-DF2": 0.12}, {"member": "3.3 per nm², or 1/4 for each (1×1) cell of the unreconstructed face", "r²SCAN+rVV10": 0.26, "RPBE": 0.33, "rev-vdW-DF2": 0.32}, {"member": "4.3 per nm², or 1/3 for each (1×1) cell of the unreconstructed face", "r²SCAN+rVV10": 0.35, "RPBE": 0.44, "rev-vdW-DF2": 0.41}, {"member": "6.5 per nm², or 1/2 for each (1×1) cell of the unreconstructed face", "r²SCAN+rVV10": 0.64, "RPBE": 0.71, "rev-vdW-DF2": 0.67}, {"member": "9.8 per nm², or 3/4 for each (1×1) cell of the unreconstructed face", "r²SCAN+rVV10": 0.43, "RPBE": 0.49, "rev-vdW-DF2": 0.47}, {"member": "13.0 per nm², or 1 for each (1×1) cell of the unreconstructed face", "r²SCAN+rVV10": -0.57, "RPBE": -0.44, "rev-vdW-DF2": -0.42}, {"member": "19.6 per nm², or 3/2 for each (1×1) cell of the unreconstructed face", "r²SCAN+rVV10": 0.15, "RPBE": 0.27, "rev-vdW-DF2": 0.22}], "agreement": {"margin": 0.03, "all methods": {"on_each_member's_sign": {"agree": 7, "disagree": 0}, "on_each_pair's_order": {"agree": 21, "disagree": 0}}, "RPBE against r²SCAN+rVV10": {"on_each_member's_sign": {"agree": 7, "disagree": 0}, "on_each_pair's_order": {"agree": 21, "disagree": 0}, "mean_difference": 0.0814, "mean_absolute_difference_as_percent_of_the_mean_size": 22.9, "mean_absolute_difference_in_changes_between_members_as_percent_of_their_mean_size": 9.8}, "rev-vdW-DF2 against r²SCAN+rVV10": {"on_each_member's_sign": {"agree": 7, "disagree": 0}, "on_each_pair's_order": {"agree": 21, "disagree": 0}, "mean_difference": 0.0629, "mean_absolute_difference_as_percent_of_the_mean_size": 17.7, "mean_absolute_difference_in_changes_between_members_as_percent_of_their_mean_size": 10.2}}}, {"quantity": "the energy to take off Nb(g), in eV", "methods_and_checks": ["r²SCAN+rVV10. Each value is one local removal from the lowest structure that a search found, with ligands from within 5 Å. What stays behind was only relaxed, so a value is an upper bound, and can jump by several eV between members with the atom that was within reach and how well its hole heals. All the methods share those structures, so their agreement doesn't make such a jump a trend in etching. None has been checked against a measurement. RPBE and rev-vdW-DF2 are single points on the r²SCAN+rVV10 structures and lattice, and of those only rev-vdW-DF2 has dispersion. The cell keeps the untreated lattice, so a modified layer can be strained. Energies have no zero-point, thermal or spin–orbit terms, and none is a barrier."], "members": [{"member": "1.1 per nm², or 1/12 for each (1×1) cell of the unreconstructed face", "note": "Bonds cut: 6 Nb–Nb and 1 Nb–S.", "r²SCAN+rVV10": 8.07, "RPBE": 7.69, "rev-vdW-DF2": 8.62}, {"member": "3.3 per nm², or 1/4 for each (1×1) cell of the unreconstructed face", "note": "Bonds cut: 6 Nb–Nb and 1 Nb–S.", "r²SCAN+rVV10": 7.98, "RPBE": 7.58, "rev-vdW-DF2": 8.53}, {"member": "4.3 per nm², or 1/3 for each (1×1) cell of the unreconstructed face", "note": "Bonds cut: 6 Nb–Nb and 1 Nb–S.", "r²SCAN+rVV10": 7.98, "RPBE": 7.55, "rev-vdW-DF2": 8.53}, {"member": "6.5 per nm², or 1/2 for each (1×1) cell of the unreconstructed face", "note": "Bonds cut: 7 Nb–Nb and 1 Nb–S.", "r²SCAN+rVV10": 7.41, "RPBE": 7.01, "rev-vdW-DF2": 7.96}, {"member": "9.8 per nm², or 3/4 for each (1×1) cell of the unreconstructed face", "note": "Bonds cut: 6 Nb–Nb and 1 Nb–S.", "r²SCAN+rVV10": 7.12, "RPBE": 6.7, "rev-vdW-DF2": 7.76}, {"member": "13.0 per nm², or 1 for each (1×1) cell of the unreconstructed face", "note": "Bonds cut: 4 Nb–Nb and 4 Nb–S.", "r²SCAN+rVV10": 7.87, "RPBE": 7.2, "rev-vdW-DF2": 8.44}], "agreement": {"margin": 0.03, "all methods": {"on_each_member's_sign": {"agree": 6, "disagree": 0}, "on_each_pair's_order": {"agree": 14, "disagree": 0, "too_close_to_tell": 1}}, "RPBE against r²SCAN+rVV10": {"on_each_member's_sign": {"agree": 6, "disagree": 0}, "on_each_pair's_order": {"agree": 14, "disagree": 0, "too_close_to_tell": 1}, "mean_difference": -0.45, "mean_absolute_difference_as_percent_of_the_mean_size": 5.8, "mean_absolute_difference_in_changes_between_members_as_percent_of_their_mean_size": 23.7}, "rev-vdW-DF2 against r²SCAN+rVV10": {"on_each_member's_sign": {"agree": 6, "disagree": 0}, "on_each_pair's_order": {"agree": 14, "disagree": 0, "too_close_to_tell": 1}, "mean_difference": 0.568, "mean_absolute_difference_as_percent_of_the_mean_size": 7.3, "mean_absolute_difference_in_changes_between_members_as_percent_of_their_mean_size": 7.8}}}]}